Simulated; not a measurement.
{"formula": "LaAl2", "space_group": "Fd-3m", "property": "relaxed structure and ground state", "method": {"name": "r²SCAN0", "program": "dft", "in_general": "The crystal is relaxed with density functional theory in a plane-wave PAW code, using r²SCAN0, a hybrid of r²SCAN with a quarter of exact exchange, with spin. DFT starts from a learned potential's guess (PET-MAD or PET-OMat) where that lies near the starting structure, and from the starting structure too where the guess goes far. A few collinear magnetic orders are tried wherever a moment survives, and the relaxation keeps the starting symmetry unless such an order lowers it. All this is at 0 K, for perfectly ordered crystals, without zero-point energy, spin–orbit coupling, a Hubbard U or long-range dispersion forces. Here r²SCAN relaxes each crystal first and searches its magnetic orders. r²SCAN0 then relaxes it again on a coarser k-mesh, and its energy is corrected to the usual mesh by the change that r²SCAN shows between the two. In HSE06, where we tested it, that leaves an error of about 2 meV per atom in an insulator, and up to 20 in a metal. Where both functionals give a crystal no moments and a gap of over 0.15 eV, and r²SCAN shows that the coarser mesh displaces its structure, that is corrected in the same way."}, "notes": ["r²SCAN0 began from r²SCAN's result, and ran on a coarser k-mesh. Its energy is corrected to the usual mesh by the change that r²SCAN shows between the two, which in a metal leaves it uncertain by 5 to 20 meV per atom."], "structure": {"origin_choice": 2, "cell": {"a": 8.128}, "sites": [["La", "8a", 0.125, 0.125, 0.125], ["Al", "16d", 0.5, 0.5, 0.5]], "relaxed_in": "r²SCAN0", "starting_structure": "a calculated one from the Materials Project", "before_relaxation": {"space_group": "Fd-3m", "origin_choice": 2, "cell": {"a": 8.129}, "sites": [["La", "8a", 0.125, 0.125, 0.125], ["Al", "16d", 0.5, 0.5, 0.5]]}}, "values": {"volume_Å3_per_atom": 22.37, "density_g_per_cm3": 4.77, "formation_energy_eV_per_atom": -0.612, "band_gap_eV": 0.0, "magnetic_order": "none"}, "notes_on_the_results": {"notes": ["Relaxed LaAl₂: space group Fd-3m, 6 atoms in the primitive cell, 22.37 Å³ per atom, 4.77 g/cm³", "Neighbours: La has 12 Al at 3.37 Å and 4 La at 3.52 Å. Al has 6 Al at 2.87 Å and 6 La at 3.37 Å [icosahedron].", "Formation energy: −0.612 eV per atom, from double hcp La (space group P6_3/mmc) and fcc Al (space group Fm-3m).", "Magnetism: no moments. No lower state with moments came from a search in r²SCAN.", "r²SCAN had relaxed the crystal to 22.42 Å³ per atom.", "Band gap (r²SCAN0): none, so it is a metal."]}, "run_times": {"this_calculation": ["r²SCAN single point, 12 runs: from 3 s (6 atoms, 6×6×6 k-mesh, light settings) to 14 s (12 atoms, 108 k-points, spin-polarised, light settings) on 4 vCPUs (Intel Xeon), summing to 81 s.", "r²SCAN relaxation (6 atoms, 7×7×7 k-mesh, 4 steps): 5 s on 4 vCPUs (Intel Xeon).", "r²SCAN0 relaxation (6 atoms, 5×5×5 k-mesh, 4 steps): 52 s on 16 vCPUs (AMD EPYC).", "Together these used 20 vCPU-minutes."]}}